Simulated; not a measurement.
{"formula": "LaSeS", "space_group": "P4/nmm", "property": "electric field gradients and quadrupole couplings", "method": {"name": "r²SCAN", "program": "dft", "known_error": "In our tests on 74 crystals, 83 quadrupole couplings of various elements lay typically 10% from the measured ones, and within 25% four times in five, though small ones can be far off."}, "notes": ["The gradients are for atoms at rest. Vzz is the tensor's principal value of largest size. A coupling is the size of eQVzz/h, for the isotope's tabulated quadrupole moment Q (Stone, IAEA, INDC(NDS)-0833, 2021)."], "caution": "Some of these results are doubtful; see the notes after them.", "structure": {"origin_choice": 2, "cell": {"a": 4.145, "c": 8.463}, "sites": [["La", "2c", 0.25, 0.25, 0.2855], ["Se", "2a", 0.75, 0.25, 0], ["S", "2c", 0.25, 0.25, 0.6341]], "relaxed_in": "r²SCAN", "starting_structure": "a calculated one from the Alexandria database"}, "values": {"sites": {"La": {"Vzz_1e21_V_per_m2": -3.19, "asymmetry": 0.0, "Vzz_axis": "along c (towards a neighbouring S)", "isotope": "139La", "quadrupole_coupling_size_MHz": 15.9, "highest_NQR_line_MHz": 3.4}, "Se": {"Vzz_1e21_V_per_m2": -24.2, "asymmetry": 0.0}, "S": {"Vzz_1e21_V_per_m2": -2.95, "asymmetry": 0.0, "isotope": "33S", "quadrupole_coupling_size_MHz": 4.95, "highest_NQR_line_MHz": 2.47}}}, "ground_state": {"method": "r²SCAN", "program": "dft", "energy_above_hull_meV_per_atom": 32, "magnetic_order": "none"}, "notes_on_the_results": {"notes": ["At Se and S, a coarser mesh of k-points may change the gradient by up to a quarter, or by 0.04 × 10²¹ V/m² where it is small.", "The remaining notes are on the crystal's structure and ground state.", "The crystal lies 32 meV per atom above another structure of this formula, one from the Materials Project in space group P2_1/c."]}, "run_times": {"this_property": ["r²SCAN single point with electric field gradients (6 atoms, 2,700 k-points): 10 s on 16 vCPUs (AMD EPYC).", "r²SCAN single point with electric field gradients (6 atoms, 1,210 k-points): 15 s on 4 vCPUs (AMD EPYC).", "Together these used 3.7 vCPU-minutes."]}}